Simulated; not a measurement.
{"formula": "La3P2Te", "space_group": "Immm", "property": "Bader charges", "method": {"name": "r²SCAN+rVV10, with Bader's analysis of the density", "program": "our DFT code", "known_error": "In our tests on over 100 crystals, our DFT code's and VASP's mean charges of an element differed by 0.01 e in the median, and by about 0.3 e at most, in perchlorates, where our DFT code's match a calculation with all the electrons."}, "notes": ["A Bader charge is not an oxidation state: in a salt it's usually smaller, and in an alloy it also counts how the atoms share the space.", "Our own script averages the atoms' charges, and gives any maximum of the density on a bond between two like atoms of a non-metal or metalloid to those atoms.", "Electrons between the atoms, as in an electride, count as an atom's unless the density has a maximum there.", "The values leave out spin–orbit coupling."], "values": {"mean_charges_e": {"La": 1.64, "P": -1.8, "Te": -1.32}, "mean_basin_volumes_Å3": {"La": 23.1, "P": 34.0, "Te": 40.1}}, "structure": {"cell": {"a": 4.329, "b": 6.216, "c": 13.183}, "sites": [["La", "2a", 0, 0, 0], ["La", "4i", 0, 0, 0.3164], ["P", "4j", 0.5, 0, 0.1634], ["Te", "2d", 0.5, 0, 0.5]], "relaxed_in": "r²SCAN+rVV10", "starting_structure": "a guess, made by putting other elements into a known structure and scaling its cell"}, "ground_state": {"method": "r²SCAN+rVV10", "program": "our DFT code", "energy_above_hull_meV_per_atom": 40, "magnetic_order": "none"}, "notes_on_the_results": {"notes": ["The remaining notes are on the crystal's structure and ground state.", "The crystal lies 40 meV per atom above another structure of this formula, one from OQMD in space group P-3m1."]}, "run_times": {"this_property": ["Our DFT code, r²SCAN+rVV10 single point with Bader charges (6 atoms, 480 k-points): 46 s on 4 vCPUs (Intel Xeon)."]}}